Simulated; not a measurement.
{"material": "amorphous Sc₀.₇Sn₀.₃O₁.₄₁N₀.₁₆ on 4H-SiC", "family": "amorphous insulators on GaN and silicon carbide", "design": {"channel": "4H-SiC", "host": "Sc", "guest": "Sn", "share": 0.3, "nitrogen": 0.1}, "what": "one periodic stack of amorphous Sc₀.₇Sn₀.₃O₁.₄₁N₀.₁₆ and 4H-SiC(0001), with two interfaces", "formula": "Sc28Sn12C120H24N8O66Si120", "method": "Quenched from the melt with the learned potential PET-MAD, and partly relaxed in r²SCAN with the channel's inner planes held. The barriers use this stack's line-up, HSE06 edges for the channel, and dielectric-dependent PBE0 edges for the vibrating glass. The channel is two mirrored halves, whose backs are capped with hydrogen and face each other across a gap.", "check_against_measurements": {"summary": "Barriers for holes were compared with 18 photoemission values from three groups, mostly of simple oxides on GaN. A change of insulator within one group's values was 0.63 eV off, against 1.03 eV for predicting no change, but among the metal oxides alone it was hardly better than predicting no change. Barriers for electrons failed the same check (1.6 eV off, no better than no change), and oxynitrides, the interface's own dipole and the other properties are unchecked.", "properties": {"barrier for holes": {"bar": "missed, with an error in a change of 0.63 eV, where 0.5 was allowed and predicting no change gives 1.03", "least_change_taken_as_resolved": "0.65 eV"}}, "failed": {"barrier for electrons": "an error in a change of 1.63 eV, against a bar of 0.50 and 1.60 for predicting no change"}}, "known_limit": "Against 12 measured cases on GaN and SiC, ten of this method's conduction edges were within about 0.8 eV, as often high as low. MgO's was about 3 eV too low, and that of an oxide of Al and Ti 1.5 eV too high. So a change in the barrier for electrons between insulators was no better than predicting none.", "caveats": ["By our own rule, a cell is partly crystallised if its cations' strongest Bragg peak is over half a perfect crystal's. Glassy ones have 0.15 to 0.4 of it, and some lie between.", "The hybrid's gaps of these glasses can miss those of real films by about 2 eV either way. Silica's is 9.9 eV against a measured 8.9 (Afanas'ev and Stesmans, 2000), and MgO's barriers on GaN are 2.3 eV for holes and 0.1 for electrons, against a measured 1.2 and 2.8 (Supardan and colleagues, 2019)."], "quench_ps": 13.8, "partly_crystallised": false, "strongest_bragg_peak_of_the_cations": 0.279, "barriers_ev": {"electrons": -0.804, "holes": 1.521}, "r2scan_gap_at_one_k_point_ev": 1.41, "largest_force_left_ev_angstrom": 0.078, "structure_from_learned_potential": {"lattice_angstrom": [[9.228, 5.328, 0.0], [-9.228, 5.328, 0.0], [0.0, 0.0, 44.131]], "sites_fractional": [["Si", 0.0083, 0.5065, 0.6213], ["Si", 0.1722, 0.8392, 0.6211], ["Si", 0.0065, 0.0043, 0.6211], ["Si", 0.174, 0.3393, 0.6206], ["Si", 0.3404, 0.6749, 0.6209], ["Si", 0.3404, 0.1721, 0.6204], ["Si", 0.5064, 0.5059, 0.6204], ["Si", 0.6722, 0.8423, 0.622], ["Si", 0.5077, 0.0088, 0.621], ["Si", 0.6718, 0.3403, 0.6203], ["Si", 0.8374, 0.6715, 0.6213], ["Si", 0.8426, 0.1753, 0.6219], ["C", 0.1731, 0.6732, 0.6068], ["C", 0.3389, 0.0046, 0.6068], ["C", 0.1713, 0.1709, 0.607], ["C", 0.3389, 0.5059, 0.6068], ["C", 0.5059, 0.8405, 0.6067], ["C", 0.5052, 0.339, 0.6061], ["C", 0.6719, 0.6737, 0.6073], ["C", 0.8402, 0.0062, 0.6074], ["C", 0.6742, 0.1738, 0.6068], ["C", 0.8394, 0.5059, 0.6071], ["C", 0.004, 0.8374, 0.607], ["C", 0.0075, 0.3392, 0.6067], ["Si", 0.1677, 0.6678, 0.5641], ["Si", 0.3342, 0.0004, 0.5641], ["Si", 0.1668, 0.1671, 0.564], ["Si", 0.334, 0.5009, 0.564], ["Si", 0.5009, 0.8346, 0.5641], ["Si", 0.5008, 0.3342, 0.5637], ["Si", 0.6676, 0.6681, 0.5642], ["Si", 0.8344, 0.001, 0.5644], ["Si", 0.668, 0.1678, 0.5641], ["Si", 0.8344, 0.501, 0.5641], ["Si", 0.0003, 0.8338, 0.5641], ["Si", 0.001, 0.3341, 0.5641], ["C", 0.1667, 0.5, 0.5498], ["C", 0.3333, 0.8333, 0.5498], ["C", 0.1667, 1.0, 0.5498], ["C", 0.3333, 0.3333, 0.5498], ["C", 0.5, 0.6667, 0.5498], ["C", 0.5, 0.1667, 0.5498], ["C", 0.6667, 0.5, 0.5498], ["C", 0.8333, 0.8333, 0.5498], ["C", 0.6667, 1.0, 0.5498], ["C", 0.8333, 0.3333, 0.5498], ["C", 0.0, 0.6667, 0.5498], ["C", 0.0, 0.1667, 0.5498], ["Si", 0.1667, 0.5, 0.5069], ["Si", 0.3333, 0.8333, 0.5069], ["Si", 0.1667, 1.0, 0.5069], ["Si", 0.3333, 0.3333, 0.5069], ["Si", 0.5, 0.6667, 0.5069], ["Si", 0.5, 0.1667, 0.5069], ["Si", 0.6667, 0.5, 0.5069], ["Si", 0.8333, 0.8333, 0.5069], ["Si", 0.6667, 1.0, 0.5069], ["Si", 0.8333, 0.3333, 0.5069], ["Si", 0.0, 0.6667, 0.5069], ["Si", 0.0, 0.1667, 0.5069], ["C", 0.1667, 0.6667, 0.4926], ["C", 0.3333, 0.0, 0.4926], ["C", 0.1667, 0.1667, 0.4926], ["C", 0.3333, 0.5, 0.4926], ["C", 0.5, 0.8333, 0.4926], ["C", 0.5, 0.3333, 0.4926], ["C", 0.6667, 0.6667, 0.4926], ["C", 0.8333, 0.0, 0.4926], ["C", 0.6667, 0.1667, 0.4926], ["C", 0.8333, 0.5, 0.4926], ["C", 0.0, 0.8333, 0.4926], ["C", 0.0, 0.3333, 0.4926], ["Si", 0.1667, 0.6667, 0.4498], ["Si", 0.3333, 0.0, 0.4498], ["Si", 0.1667, 0.1667, 0.4498], ["Si", 0.3333, 0.5, 0.4498], ["Si", 0.5, 0.8333, 0.4498], ["Si", 0.5, 0.3333, 0.4498], ["Si", 0.6667, 0.6667, 0.4498], ["Si", 0.8333, 0.0, 0.4498], ["Si", 0.6667, 0.1667, 0.4498], ["Si", 0.8333, 0.5, 0.4498], ["Si", 0.0, 0.8333, 0.4498], ["Si", 0.0, 0.3333, 0.4498], ["C", 1.0, 0.5, 0.4357], ["C", 0.1667, 0.8333, 0.4357], ["C", 0.0, 0.0, 0.4357], ["C", 0.1667, 0.3333, 0.4357], ["C", 0.3333, 0.6667, 0.4357], ["C", 0.3333, 0.1667, 0.4357], ["C", 0.5, 0.5, 0.4357], ["C", 0.6667, 0.8333, 0.4357], ["C", 0.5, 1.0, 0.4357], ["C", 0.6667, 0.3333, 0.4357], ["C", 0.8333, 0.6667, 0.4357], ["C", 0.8333, 0.1667, 0.4357], ["Si", 1.0, 0.5, 0.3928], ["Si", 0.1667, 0.8333, 0.3928], ["Si", 0.0, 0.0, 0.3928], ["Si", 0.1667, 0.3333, 0.3928], ["Si", 0.3333, 0.6667, 0.3928], ["Si", 0.3333, 0.1667, 0.3928], ["Si", 0.5, 0.5, 0.3928], ["Si", 0.6667, 0.8333, 0.3928], ["Si", 0.5, 1.0, 0.3928], ["Si", 0.6667, 0.3333, 0.3928], ["Si", 0.8333, 0.6667, 0.3928], ["Si", 0.8333, 0.1667, 0.3928], ["C", 0.1667, 0.6667, 0.3785], ["C", 0.3333, 0.0, 0.3785], ["C", 0.1667, 0.1667, 0.3785], ["C", 0.3333, 0.5, 0.3785], ["C", 0.5, 0.8333, 0.3785], ["C", 0.5, 0.3333, 0.3785], ["C", 0.6667, 0.6667, 0.3785], ["C", 0.8333, 0.0, 0.3785], ["C", 0.6667, 0.1667, 0.3785], ["C", 0.8333, 0.5, 0.3785], ["C", 0.0, 0.8333, 0.3785], ["C", 0.0, 0.3333, 0.3785], ["H", 0.1667, 0.6667, 0.3542], ["H", 0.3333, 0.0, 0.3542], ["H", 0.1667, 0.1667, 0.3542], ["H", 0.3333, 0.5, 0.3542], ["H", 0.5, 0.8333, 0.3542], ["H", 0.5, 0.3333, 0.3542], ["H", 0.6667, 0.6667, 0.3542], ["H", 0.8333, 0.0, 0.3542], ["H", 0.6667, 0.1667, 0.3542], ["H", 0.8333, 0.5, 0.3542], ["H", 0.0, 0.8333, 0.3542], ["H", 0.0, 0.3333, 0.3542], ["Si", 0.9924, 0.4969, 0.9992], ["Si", 0.1611, 0.8272, 0.9998], ["Si", 0.9973, 0.998, 0.0003], ["Si", 0.162, 0.3295, 0.9977], ["Si", 0.3242, 0.6582, 0.9989], ["Si", 0.326, 0.1569, 0.9994], ["Si", 0.4951, 0.4949, 0.9975], ["Si", 0.6619, 0.8282, 0.9985], ["Si", 0.4977, 0.998, 0.0015], ["Si", 0.6628, 0.3316, 0.9997], ["Si", 0.829, 0.6686, 0.0005], ["Si", 0.827, 0.1627, 0.9967], ["C", 0.1608, 0.6607, 0.0139], ["C", 0.3286, 0.9941, 0.0149], ["C", 0.1634, 0.1646, 0.0138], ["C", 0.3299, 0.4955, 0.0131], ["C", 0.4948, 0.8272, 0.0132], ["C", 0.4946, 0.3288, 0.0129], ["C", 0.66, 0.6623, 0.0138], ["C", 0.828, 0.9968, 0.0129], ["C", 0.6651, 0.1667, 0.014], ["C", 0.8286, 0.4994, 0.0137], ["C", 0.9971, 0.8317, 0.0146], ["C", 0.9945, 0.3301, 0.0125], ["Si", 0.1658, 0.6653, 0.0568], ["Si", 0.3323, 0.9991, 0.0572], ["Si", 0.1663, 0.1667, 0.0566], ["Si", 0.3329, 0.4991, 0.0563], ["Si", 0.499, 0.8317, 0.0566], ["Si", 0.4989, 0.3327, 0.0564], ["Si", 0.665, 0.6658, 0.0567], ["Si", 0.8322, 0.9997, 0.0563], ["Si", 0.6671, 0.1672, 0.0568], ["Si", 0.8327, 0.4998, 0.0568], ["Si", 0.9997, 0.8333, 0.0571], ["Si", 0.999, 0.3325, 0.056], ["C", 0.1667, 0.5, 0.0712], ["C", 0.3333, 0.8333, 0.0712], ["C", 0.1667, 1.0, 0.0712], ["C", 0.3333, 0.3333, 0.0712], ["C", 0.5, 0.6667, 0.0712], ["C", 0.5, 0.1667, 0.0712], ["C", 0.6667, 0.5, 0.0712], ["C", 0.8333, 0.8333, 0.0712], ["C", 0.6667, 1.0, 0.0712], ["C", 0.8333, 0.3333, 0.0712], ["C", 0.0, 0.6667, 0.0712], ["C", 0.0, 0.1667, 0.0712], ["Si", 0.1667, 0.5, 0.1141], ["Si", 0.3333, 0.8333, 0.1141], ["Si", 0.1667, 1.0, 0.1141], ["Si", 0.3333, 0.3333, 0.1141], ["Si", 0.5, 0.6667, 0.1141], ["Si", 0.5, 0.1667, 0.1141], ["Si", 0.6667, 0.5, 0.1141], ["Si", 0.8333, 0.8333, 0.1141], ["Si", 0.6667, 1.0, 0.1141], ["Si", 0.8333, 0.3333, 0.1141], ["Si", 0.0, 0.6667, 0.1141], ["Si", 0.0, 0.1667, 0.1141], ["C", 0.1667, 0.6667, 0.1284], ["C", 0.3333, 0.0, 0.1284], ["C", 0.1667, 0.1667, 0.1284], ["C", 0.3333, 0.5, 0.1284], ["C", 0.5, 0.8333, 0.1284], ["C", 0.5, 0.3333, 0.1284], ["C", 0.6667, 0.6667, 0.1284], ["C", 0.8333, 0.0, 0.1284], ["C", 0.6667, 0.1667, 0.1284], ["C", 0.8333, 0.5, 0.1284], ["C", 0.0, 0.8333, 0.1284], ["C", 0.0, 0.3333, 0.1284], ["Si", 0.1667, 0.6667, 0.1712], ["Si", 0.3333, 0.0, 0.1712], ["Si", 0.1667, 0.1667, 0.1712], ["Si", 0.3333, 0.5, 0.1712], ["Si", 0.5, 0.8333, 0.1712], ["Si", 0.5, 0.3333, 0.1712], ["Si", 0.6667, 0.6667, 0.1712], ["Si", 0.8333, 0.0, 0.1712], ["Si", 0.6667, 0.1667, 0.1712], ["Si", 0.8333, 0.5, 0.1712], ["Si", 0.0, 0.8333, 0.1712], ["Si", 0.0, 0.3333, 0.1712], ["C", 1.0, 0.5, 0.1853], ["C", 0.1667, 0.8333, 0.1853], ["C", 0.0, 0.0, 0.1853], ["C", 0.1667, 0.3333, 0.1853], ["C", 0.3333, 0.6667, 0.1853], ["C", 0.3333, 0.1667, 0.1853], ["C", 0.5, 0.5, 0.1853], ["C", 0.6667, 0.8333, 0.1853], ["C", 0.5, 1.0, 0.1853], ["C", 0.6667, 0.3333, 0.1853], ["C", 0.8333, 0.6667, 0.1853], ["C", 0.8333, 0.1667, 0.1853], ["Si", 1.0, 0.5, 0.2282], ["Si", 0.1667, 0.8333, 0.2282], ["Si", 0.0, 0.0, 0.2282], ["Si", 0.1667, 0.3333, 0.2282], ["Si", 0.3333, 0.6667, 0.2282], ["Si", 0.3333, 0.1667, 0.2282], ["Si", 0.5, 0.5, 0.2282], ["Si", 0.6667, 0.8333, 0.2282], ["Si", 0.5, 1.0, 0.2282], ["Si", 0.6667, 0.3333, 0.2282], ["Si", 0.8333, 0.6667, 0.2282], ["Si", 0.8333, 0.1667, 0.2282], ["C", 0.1667, 0.6667, 0.2425], ["C", 0.3333, 0.0, 0.2425], ["C", 0.1667, 0.1667, 0.2425], ["C", 0.3333, 0.5, 0.2425], ["C", 0.5, 0.8333, 0.2425], ["C", 0.5, 0.3333, 0.2425], ["C", 0.6667, 0.6667, 0.2425], ["C", 0.8333, 0.0, 0.2425], ["C", 0.6667, 0.1667, 0.2425], ["C", 0.8333, 0.5, 0.2425], ["C", 0.0, 0.8333, 0.2425], ["C", 0.0, 0.3333, 0.2425], ["H", 0.1667, 0.6667, 0.2668], ["H", 0.3333, 0.0, 0.2668], ["H", 0.1667, 0.1667, 0.2668], ["H", 0.3333, 0.5, 0.2668], ["H", 0.5, 0.8333, 0.2668], ["H", 0.5, 0.3333, 0.2668], ["H", 0.6667, 0.6667, 0.2668], ["H", 0.8333, 0.0, 0.2668], ["H", 0.6667, 0.1667, 0.2668], ["H", 0.8333, 0.5, 0.2668], ["H", 0.0, 0.8333, 0.2668], ["H", 0.0, 0.3333, 0.2668], ["O", 0.3553, 0.6828, 0.6581], ["O", 0.7477, 0.9388, 0.9068], ["O", 0.5194, 0.0209, 0.658], ["O", 0.0147, 0.3932, 0.8358], ["O", 0.4215, 0.0905, 0.7723], ["Sc", 0.6109, 0.4468, 0.6904], ["O", 0.207, 0.8986, 0.8983], ["Sn", 0.0146, 0.3608, 0.6863], ["O", 0.808, 0.1528, 0.96], ["O", 0.6673, 0.3471, 0.9616], ["O", 0.8545, 0.3519, 0.7112], ["O", 0.1855, 0.3455, 0.6588], ["O", 0.3873, 0.5833, 0.7734], ["Sn", 0.1126, 0.5851, 0.8113], ["O", 0.0135, 0.0006, 0.6598], ["O", 0.0573, 0.7525, 0.7217], ["Sn", 0.9063, 0.1176, 0.8863], ["Sc", 0.3692, 0.5345, 0.6861], ["Sn", 0.1682, 0.1747, 0.9351], ["O", 0.6749, 0.0254, 0.7099], ["O", 0.746, 0.5644, 0.7219], ["O", 0.8967, 0.5988, 0.7777], ["N", 0.3177, 0.1368, 0.9604], ["Sc", 0.2327, 0.8967, 0.7462], ["O", 0.2207, 0.071, 0.7226], ["Sc", 0.8618, 0.239, 0.807], ["O", 0.5788, 0.8084, 0.8326], ["Sn", 0.4869, 0.2893, 0.9347], ["Sc", 0.7788, 0.9087, 0.8135], ["O", 0.7498, 0.1756, 0.8887], ["Sc", 0.4783, 0.6698, 0.9355], ["O", 0.5185, 0.2557, 0.8537], ["O", 0.6675, 0.3454, 0.6576], ["N", 0.2357, 0.2593, 0.769], ["O", 0.8975, 0.717, 0.9077], ["O", 0.8273, 0.6809, 0.9635], ["Sn", 0.0502, 0.0825, 0.749], ["Sc", 0.4832, 0.8587, 0.6883], ["O", 0.8358, 0.6721, 0.659], ["O", 0.9039, 0.8944, 0.7162], ["O", 0.0306, 0.1836, 0.7096], ["Sn", 0.4194, 0.2651, 0.75], ["N", 0.9452, 0.1052, 0.7865], ["Sc", 0.8605, 0.8596, 0.9319], ["Sn", 0.141, 0.2016, 0.8161], ["O", 0.4275, 0.5856, 0.8915], ["O", 0.7351, 0.241, 0.7714], ["O", 0.1962, 0.6251, 0.8955], ["O", 0.3958, 0.9064, 0.7233], ["Sn", 0.7257, 0.3378, 0.8738], ["O", 0.0607, 0.9135, 0.7702], ["O", 0.3962, 0.9361, 0.853], ["Sc", 0.2048, 0.4363, 0.7549], ["Sn", 0.0862, 0.8644, 0.8139], ["Sc", 0.2205, 0.1915, 0.687], ["O", 0.2158, 0.7984, 0.791], ["O", 0.5028, 0.0024, 0.9649], ["Sn", 0.0551, 0.6991, 0.8876], ["O", 0.1913, 0.485, 0.7116], ["O", 0.1689, 0.8436, 0.6581], ["O", 0.039, 0.6888, 0.8412], ["Sc", 0.5757, 0.234, 0.8095], ["N", 0.1564, 0.3305, 0.9589], ["N", 0.2894, 0.3754, 0.8393], ["N", 0.8525, 0.1849, 0.6608], ["O", 0.4613, 0.8446, 0.9173], ["O", 0.5927, 0.3947, 0.7782], ["O", 0.3418, 0.1779, 0.6568], ["O", 0.7699, 0.4031, 0.8291], ["O", 0.9222, 0.0975, 0.8419], ["Sc", 0.8747, 0.7325, 0.749], ["O", 0.5915, 0.548, 0.8374], ["Sc", 0.5594, 0.7372, 0.7532], ["O", 0.6588, 0.8172, 0.9606], ["O", 0.1599, 0.8176, 0.9633], ["Sc", 0.6463, 0.0421, 0.929], ["Sc", 0.7517, 0.5794, 0.8115], ["O", 0.5116, 0.5094, 0.6575], ["Sc", 0.4605, 0.8908, 0.8148], ["N", 0.2999, 0.6501, 0.8337], ["Sc", 0.8233, 0.5311, 0.9357], ["Sc", 0.4386, 0.5809, 0.8187], ["Sc", 0.3493, 0.0796, 0.8751], ["Sc", 0.79, 0.4201, 0.7483], ["O", 0.0007, 0.9988, 0.9631], ["O", 0.5102, 0.7023, 0.7097], ["O", 0.4975, 0.4939, 0.9594], ["Sc", 0.6819, 0.1981, 0.6853], ["O", 0.3984, 0.3728, 0.7098], ["O", 0.573, 0.9061, 0.7735], ["O", 0.6443, 0.4323, 0.9036], ["O", 0.4948, 0.118, 0.9121], ["O", 0.0214, 0.511, 0.6577], ["Sn", 0.0037, 0.8138, 0.6843], ["Sc", 0.4106, 0.7706, 0.875], ["Sc", 0.8335, 0.0067, 0.6873], ["O", 0.72, 0.7392, 0.7765], ["O", 0.913, 0.4821, 0.8973], ["Sc", 0.4614, 0.4206, 0.8726], ["O", 0.9788, 0.4996, 0.9612], ["N", 0.3303, 0.2532, 0.9017], ["Sc", 0.5792, 0.0622, 0.7485], ["O", 0.8814, 0.8018, 0.8243], ["O", 0.6514, 0.1008, 0.8199], ["O", 0.204, 0.0586, 0.8318], ["O", 0.0212, 0.0341, 0.9054], ["O", 0.0477, 0.4464, 0.7761], ["Sc", 0.3272, 0.9322, 0.9374], ["O", 0.6769, 0.8614, 0.6588], ["Sc", 0.1109, 0.4639, 0.934], ["O", 0.575, 0.2597, 0.72], ["O", 0.0657, 0.3165, 0.8989], ["O", 0.3101, 0.6398, 0.9612], ["Sc", 0.183, 0.4578, 0.8654]]}, "structure_after_r2scan": {"lattice_angstrom": [[9.228, 5.328, 0.0], [-9.228, 5.328, 0.0], [0.0, 0.0, 44.131]], "sites_fractional": [["Si", 0.0066, 0.5052, 0.6215], ["Si", 0.1711, 0.8377, 0.6213], ["Si", 0.0053, 0.0023, 0.6212], ["Si", 0.1723, 0.3375, 0.6208], ["Si", 0.3385, 0.673, 0.6209], ["Si", 0.3396, 0.171, 0.6208], ["Si", 0.5049, 0.5041, 0.6205], ["Si", 0.6703, 0.8398, 0.6221], ["Si", 0.5056, 0.0065, 0.6211], ["Si", 0.6703, 0.3386, 0.6205], ["Si", 0.8358, 0.6695, 0.6213], ["Si", 0.841, 0.1734, 0.6222], ["C", 0.1714, 0.6716, 0.607], ["C", 0.3376, 0.0035, 0.607], ["C", 0.1703, 0.1695, 0.6073], ["C", 0.3375, 0.5042, 0.6071], ["C", 0.5045, 0.8387, 0.6069], ["C", 0.5041, 0.3376, 0.6063], ["C", 0.6704, 0.6719, 0.6075], ["C", 0.8388, 0.0044, 0.6078], ["C", 0.6726, 0.172, 0.6072], ["C", 0.838, 0.5043, 0.6073], ["C", 0.0029, 0.8358, 0.6071], ["C", 0.006, 0.338, 0.607], ["Si", 0.1675, 0.6675, 0.5642], ["Si", 0.334, 0.0003, 0.5641], ["Si", 0.1668, 0.1669, 0.5641], ["Si", 0.3338, 0.5006, 0.564], ["Si", 0.5007, 0.8342, 0.5641], ["Si", 0.5006, 0.3339, 0.5638], ["Si", 0.6673, 0.6677, 0.5643], ["Si", 0.8343, 0.0007, 0.5644], ["Si", 0.6678, 0.1675, 0.5642], ["Si", 0.8341, 0.5007, 0.5642], ["Si", 0.0001, 0.8335, 0.5641], ["Si", 0.0009, 0.3339, 0.5642], ["C", 0.1667, 0.5, 0.5498], ["C", 0.3333, 0.8333, 0.5498], ["C", 0.1667, 1.0, 0.5498], ["C", 0.3333, 0.3333, 0.5498], ["C", 0.5, 0.6667, 0.5498], ["C", 0.5, 0.1667, 0.5498], ["C", 0.6667, 0.5, 0.5498], ["C", 0.8333, 0.8333, 0.5498], ["C", 0.6667, 1.0, 0.5498], ["C", 0.8333, 0.3333, 0.5498], ["C", 0.0, 0.6667, 0.5498], ["C", 0.0, 0.1667, 0.5498], ["Si", 0.1667, 0.5, 0.5069], ["Si", 0.3333, 0.8333, 0.5069], ["Si", 0.1667, 1.0, 0.5069], ["Si", 0.3333, 0.3333, 0.5069], ["Si", 0.5, 0.6667, 0.5069], ["Si", 0.5, 0.1667, 0.5069], ["Si", 0.6667, 0.5, 0.5069], ["Si", 0.8333, 0.8333, 0.5069], ["Si", 0.6667, 1.0, 0.5069], ["Si", 0.8333, 0.3333, 0.5069], ["Si", 0.0, 0.6667, 0.5069], ["Si", 0.0, 0.1667, 0.5069], ["C", 0.1667, 0.6667, 0.4926], ["C", 0.3333, 0.0, 0.4926], ["C", 0.1667, 0.1667, 0.4926], ["C", 0.3333, 0.5, 0.4926], ["C", 0.5, 0.8333, 0.4926], ["C", 0.5, 0.3333, 0.4926], ["C", 0.6667, 0.6667, 0.4926], ["C", 0.8333, 0.0, 0.4926], ["C", 0.6667, 0.1667, 0.4926], ["C", 0.8333, 0.5, 0.4926], ["C", 0.0, 0.8333, 0.4926], ["C", 0.0, 0.3333, 0.4926], ["Si", 0.1667, 0.6667, 0.4498], ["Si", 0.3333, 0.0, 0.4498], ["Si", 0.1667, 0.1667, 0.4498], ["Si", 0.3333, 0.5, 0.4498], ["Si", 0.5, 0.8333, 0.4498], ["Si", 0.5, 0.3333, 0.4498], ["Si", 0.6667, 0.6667, 0.4498], ["Si", 0.8333, 0.0, 0.4498], ["Si", 0.6667, 0.1667, 0.4498], ["Si", 0.8333, 0.5, 0.4498], ["Si", 0.0, 0.8333, 0.4498], ["Si", 0.0, 0.3333, 0.4498], ["C", 1.0, 0.5, 0.4357], ["C", 0.1667, 0.8333, 0.4357], ["C", 0.0, 0.0, 0.4357], ["C", 0.1667, 0.3333, 0.4357], ["C", 0.3333, 0.6667, 0.4357], ["C", 0.3333, 0.1667, 0.4357], ["C", 0.5, 0.5, 0.4357], ["C", 0.6667, 0.8333, 0.4357], ["C", 0.5, 1.0, 0.4357], ["C", 0.6667, 0.3333, 0.4357], ["C", 0.8333, 0.6667, 0.4357], ["C", 0.8333, 0.1667, 0.4357], ["Si", 1.0, 0.5, 0.3928], ["Si", 0.1667, 0.8333, 0.3928], ["Si", 0.0, 0.0, 0.3928], ["Si", 0.1667, 0.3333, 0.3928], ["Si", 0.3333, 0.6667, 0.3928], ["Si", 0.3333, 0.1667, 0.3928], ["Si", 0.5, 0.5, 0.3928], ["Si", 0.6667, 0.8333, 0.3928], ["Si", 0.5, 1.0, 0.3928], ["Si", 0.6667, 0.3333, 0.3928], ["Si", 0.8333, 0.6667, 0.3928], ["Si", 0.8333, 0.1667, 0.3928], ["C", 0.1667, 0.6667, 0.3785], ["C", 0.3333, 0.0, 0.3785], ["C", 0.1667, 0.1667, 0.3785], ["C", 0.3333, 0.5, 0.3785], ["C", 0.5, 0.8333, 0.3785], ["C", 0.5, 0.3333, 0.3785], ["C", 0.6667, 0.6667, 0.3785], ["C", 0.8333, 0.0, 0.3785], ["C", 0.6667, 0.1667, 0.3785], ["C", 0.8333, 0.5, 0.3785], ["C", 0.0, 0.8333, 0.3785], ["C", 0.0, 0.3333, 0.3785], ["H", 0.1667, 0.6667, 0.3542], ["H", 0.3333, 0.0, 0.3542], ["H", 0.1667, 0.1667, 0.3542], ["H", 0.3333, 0.5, 0.3542], ["H", 0.5, 0.8333, 0.3542], ["H", 0.5, 0.3333, 0.3542], ["H", 0.6667, 0.6667, 0.3542], ["H", 0.8333, 0.0, 0.3542], ["H", 0.6667, 0.1667, 0.3542], ["H", 0.8333, 0.5, 0.3542], ["H", 0.0, 0.8333, 0.3542], ["H", 0.0, 0.3333, 0.3542], ["Si", 0.9922, 0.4956, 0.9997], ["Si", 0.1607, 0.8262, 0.0004], ["Si", 0.9961, 0.9961, 0.0008], ["Si", 0.1615, 0.3279, 0.9983], ["Si", 0.3236, 0.6569, 0.9996], ["Si", 0.3257, 0.1559, 0.9999], ["Si", 0.4949, 0.4943, 0.9982], ["Si", 0.6613, 0.8269, 0.9991], ["Si", 0.4964, 0.996, 0.0018], ["Si", 0.6616, 0.33, 0.0002], ["Si", 0.8283, 0.6667, 0.0008], ["Si", 0.8256, 0.1604, 0.9973], ["C", 0.1601, 0.6595, 0.0142], ["C", 0.3284, 0.9932, 0.0151], ["C", 0.1626, 0.1629, 0.0141], ["C", 0.3293, 0.4944, 0.0135], ["C", 0.4941, 0.8261, 0.0135], ["C", 0.4941, 0.3278, 0.0132], ["C", 0.6601, 0.6614, 0.014], ["C", 0.8277, 0.9954, 0.0132], ["C", 0.6639, 0.165, 0.0141], ["C", 0.828, 0.4978, 0.0138], ["C", 0.9964, 0.8302, 0.0147], ["C", 0.9938, 0.3286, 0.0126], ["Si", 0.1657, 0.6651, 0.0569], ["Si", 0.3323, 0.9989, 0.0573], ["Si", 0.1661, 0.1664, 0.0568], ["Si", 0.3328, 0.4989, 0.0565], ["Si", 0.4989, 0.8313, 0.0567], ["Si", 0.4988, 0.3325, 0.0565], ["Si", 0.6651, 0.6657, 0.0568], ["Si", 0.8321, 0.9993, 0.0564], ["Si", 0.6668, 0.1669, 0.0568], ["Si", 0.8325, 0.4995, 0.0569], ["Si", 0.9995, 0.8329, 0.0572], ["Si", 0.9988, 0.3323, 0.0561], ["C", 0.1667, 0.5, 0.0712], ["C", 0.3333, 0.8333, 0.0712], ["C", 0.1667, 1.0, 0.0712], ["C", 0.3333, 0.3333, 0.0712], ["C", 0.5, 0.6667, 0.0712], ["C", 0.5, 0.1667, 0.0712], ["C", 0.6667, 0.5, 0.0712], ["C", 0.8333, 0.8333, 0.0712], ["C", 0.6667, 1.0, 0.0712], ["C", 0.8333, 0.3333, 0.0712], ["C", 0.0, 0.6667, 0.0712], ["C", 0.0, 0.1667, 0.0712], ["Si", 0.1667, 0.5, 0.1141], ["Si", 0.3333, 0.8333, 0.1141], ["Si", 0.1667, 1.0, 0.1141], ["Si", 0.3333, 0.3333, 0.1141], ["Si", 0.5, 0.6667, 0.1141], ["Si", 0.5, 0.1667, 0.1141], ["Si", 0.6667, 0.5, 0.1141], ["Si", 0.8333, 0.8333, 0.1141], ["Si", 0.6667, 1.0, 0.1141], ["Si", 0.8333, 0.3333, 0.1141], ["Si", 0.0, 0.6667, 0.1141], ["Si", 0.0, 0.1667, 0.1141], ["C", 0.1667, 0.6667, 0.1284], ["C", 0.3333, 0.0, 0.1284], ["C", 0.1667, 0.1667, 0.1284], ["C", 0.3333, 0.5, 0.1284], ["C", 0.5, 0.8333, 0.1284], ["C", 0.5, 0.3333, 0.1284], ["C", 0.6667, 0.6667, 0.1284], ["C", 0.8333, 0.0, 0.1284], ["C", 0.6667, 0.1667, 0.1284], ["C", 0.8333, 0.5, 0.1284], ["C", 0.0, 0.8333, 0.1284], ["C", 0.0, 0.3333, 0.1284], ["Si", 0.1667, 0.6667, 0.1712], ["Si", 0.3333, 0.0, 0.1712], ["Si", 0.1667, 0.1667, 0.1712], ["Si", 0.3333, 0.5, 0.1712], ["Si", 0.5, 0.8333, 0.1712], ["Si", 0.5, 0.3333, 0.1712], ["Si", 0.6667, 0.6667, 0.1712], ["Si", 0.8333, 0.0, 0.1712], ["Si", 0.6667, 0.1667, 0.1712], ["Si", 0.8333, 0.5, 0.1712], ["Si", 0.0, 0.8333, 0.1712], ["Si", 0.0, 0.3333, 0.1712], ["C", 1.0, 0.5, 0.1853], ["C", 0.1667, 0.8333, 0.1853], ["C", 0.0, 0.0, 0.1853], ["C", 0.1667, 0.3333, 0.1853], ["C", 0.3333, 0.6667, 0.1853], ["C", 0.3333, 0.1667, 0.1853], ["C", 0.5, 0.5, 0.1853], ["C", 0.6667, 0.8333, 0.1853], ["C", 0.5, 1.0, 0.1853], ["C", 0.6667, 0.3333, 0.1853], ["C", 0.8333, 0.6667, 0.1853], ["C", 0.8333, 0.1667, 0.1853], ["Si", 1.0, 0.5, 0.2282], ["Si", 0.1667, 0.8333, 0.2282], ["Si", 0.0, 0.0, 0.2282], ["Si", 0.1667, 0.3333, 0.2282], ["Si", 0.3333, 0.6667, 0.2282], ["Si", 0.3333, 0.1667, 0.2282], ["Si", 0.5, 0.5, 0.2282], ["Si", 0.6667, 0.8333, 0.2282], ["Si", 0.5, 1.0, 0.2282], ["Si", 0.6667, 0.3333, 0.2282], ["Si", 0.8333, 0.6667, 0.2282], ["Si", 0.8333, 0.1667, 0.2282], ["C", 0.1667, 0.6667, 0.2425], ["C", 0.3333, 0.0, 0.2425], ["C", 0.1667, 0.1667, 0.2425], ["C", 0.3333, 0.5, 0.2425], ["C", 0.5, 0.8333, 0.2425], ["C", 0.5, 0.3333, 0.2425], ["C", 0.6667, 0.6667, 0.2425], ["C", 0.8333, 0.0, 0.2425], ["C", 0.6667, 0.1667, 0.2425], ["C", 0.8333, 0.5, 0.2425], ["C", 0.0, 0.8333, 0.2425], ["C", 0.0, 0.3333, 0.2425], ["H", 0.1667, 0.6667, 0.2668], ["H", 0.3333, 0.0, 0.2668], ["H", 0.1667, 0.1667, 0.2668], ["H", 0.3333, 0.5, 0.2668], ["H", 0.5, 0.8333, 0.2668], ["H", 0.5, 0.3333, 0.2668], ["H", 0.6667, 0.6667, 0.2668], ["H", 0.8333, 0.0, 0.2668], ["H", 0.6667, 0.1667, 0.2668], ["H", 0.8333, 0.5, 0.2668], ["H", 0.0, 0.8333, 0.2668], ["H", 0.0, 0.3333, 0.2668], ["O", 0.3511, 0.6787, 0.6582], ["O", 0.7463, 0.9326, 0.9073], ["O", 0.5163, 0.0162, 0.6584], ["O", 0.006, 0.384, 0.8365], ["O", 0.4166, 0.0789, 0.7725], ["Sc", 0.5996, 0.4366, 0.6901], ["O", 0.2033, 0.8892, 0.8983], ["Sn", 0.0098, 0.3576, 0.686], ["O", 0.8055, 0.1482, 0.9605], ["O", 0.6652, 0.3447, 0.9619], ["O", 0.8492, 0.3435, 0.7116], ["O", 0.1806, 0.3403, 0.6592], ["O", 0.3825, 0.5685, 0.773], ["Sn", 0.1079, 0.5742, 0.8111], ["O", 0.0121, 0.9982, 0.6603], ["O", 0.0513, 0.7468, 0.7209], ["Sn", 0.9034, 0.1101, 0.8865], ["Sc", 0.3618, 0.5283, 0.6855], ["Sn", 0.1676, 0.1713, 0.9355], ["O", 0.6713, 0.0191, 0.7101], ["O", 0.7338, 0.5547, 0.7221], ["O", 0.8903, 0.5862, 0.7768], ["N", 0.3168, 0.1356, 0.9608], ["Sc", 0.2284, 0.8869, 0.7458], ["O", 0.2203, 0.0658, 0.7233], ["Sc", 0.8604, 0.2294, 0.8063], ["O", 0.5727, 0.796, 0.8335], ["Sn", 0.4856, 0.2768, 0.9344], ["Sc", 0.7714, 0.8976, 0.8136], ["O", 0.7496, 0.1715, 0.8896], ["Sc", 0.4773, 0.6617, 0.9367], ["O", 0.5171, 0.2447, 0.8537], ["O", 0.665, 0.3412, 0.658], ["N", 0.2302, 0.2461, 0.77], ["O", 0.8987, 0.7114, 0.9082], ["O", 0.8263, 0.6763, 0.9636], ["Sn", 0.044, 0.0723, 0.7491], ["Sc", 0.4798, 0.8518, 0.6879], ["O", 0.8331, 0.6701, 0.6591], ["O", 0.9018, 0.8912, 0.7166], ["O", 0.0293, 0.1811, 0.7108], ["Sn", 0.4101, 0.2509, 0.7499], ["N", 0.9392, 0.092, 0.787], ["Sc", 0.8611, 0.8546, 0.9326], ["Sn", 0.1357, 0.1891, 0.8163], ["O", 0.4238, 0.5748, 0.8921], ["O", 0.7291, 0.2327, 0.7719], ["O", 0.1944, 0.618, 0.8954], ["O", 0.3928, 0.8963, 0.7239], ["Sn", 0.7247, 0.3311, 0.8733], ["O", 0.0556, 0.903, 0.7701], ["O", 0.396, 0.9261, 0.8534], ["Sc", 0.201, 0.422, 0.7537], ["Sn", 0.0795, 0.853, 0.8135], ["Sc", 0.2139, 0.1838, 0.6868], ["O", 0.2088, 0.7865, 0.7909], ["O", 0.4997, 0.9973, 0.9651], ["Sn", 0.0523, 0.6907, 0.887], ["O", 0.185, 0.4818, 0.7115], ["O", 0.168, 0.842, 0.6584], ["O", 0.037, 0.6807, 0.8408], ["Sc", 0.5748, 0.2231, 0.8092], ["N", 0.1556, 0.3271, 0.9594], ["N", 0.2823, 0.3625, 0.84], ["N", 0.8503, 0.1811, 0.6614], ["O", 0.4591, 0.8354, 0.9175], ["O", 0.5834, 0.3825, 0.778], ["O", 0.3423, 0.178, 0.6575], ["O", 0.765, 0.3969, 0.8288], ["O", 0.9203, 0.0877, 0.8423], ["Sc", 0.8692, 0.7223, 0.7483], ["O", 0.5853, 0.5371, 0.8372], ["Sc", 0.5539, 0.7242, 0.7529], ["O", 0.6566, 0.8154, 0.9612], ["O", 0.1599, 0.8162, 0.9638], ["Sc", 0.6451, 0.034, 0.9299], ["Sc", 0.744, 0.5696, 0.8108], ["O", 0.5062, 0.504, 0.6578], ["Sc", 0.4535, 0.8767, 0.8151], ["N", 0.2955, 0.6393, 0.8336], ["Sc", 0.823, 0.5256, 0.9362], ["Sc", 0.4304, 0.5657, 0.8181], ["Sc", 0.3465, 0.0687, 0.875], ["Sc", 0.7761, 0.408, 0.7475], ["O", 0.9991, 0.9961, 0.9635], ["O", 0.5027, 0.6936, 0.7097], ["O", 0.4965, 0.4953, 0.9602], ["Sc", 0.6761, 0.1912, 0.685], ["O", 0.389, 0.3655, 0.7109], ["O", 0.5688, 0.8932, 0.774], ["O", 0.6423, 0.4217, 0.9038], ["O", 0.491, 0.1063, 0.9124], ["O", 0.0168, 0.5085, 0.6582], ["Sn", 0.0013, 0.81, 0.6834], ["Sc", 0.4125, 0.7609, 0.8753], ["Sc", 0.83, 0.0018, 0.6871], ["O", 0.7152, 0.7279, 0.7768], ["O", 0.9098, 0.4756, 0.8969], ["Sc", 0.4569, 0.4121, 0.8731], ["O", 0.9794, 0.4964, 0.9615], ["N", 0.3288, 0.2436, 0.902], ["Sc", 0.5757, 0.0499, 0.7488], ["O", 0.8758, 0.791, 0.8246], ["O", 0.6508, 0.0899, 0.8201], ["O", 0.1971, 0.0446, 0.8323], ["O", 0.0199, 0.0295, 0.906], ["O", 0.0485, 0.4301, 0.7772], ["Sc", 0.325, 0.9201, 0.9373], ["O", 0.6733, 0.8567, 0.6592], ["Sc", 0.1107, 0.4591, 0.9347], ["O", 0.5695, 0.2511, 0.7202], ["O", 0.063, 0.3089, 0.8993], ["O", 0.3088, 0.6372, 0.9618], ["Sc", 0.1754, 0.4482, 0.8654]]}, "definitions": "The barrier for holes is the channel's valence edge less the insulator's, and that for electrons is the insulator's conduction edge less the channel's. By our own rule, the glass's valence edge passes over one filled level for every 20 anions, which in oxides usually puts it 0.2 to 0.7 eV under the highest, and with nitrogen can put it further. Its conduction edge passes over up to as many empty levels that are spread over fewer than ten atoms.", "run_times": ["r²SCAN and HSE06 on the channel's crystal (8 atoms): 8 s on 16 vCPUs (Intel Xeon).", "melt, quench and vibrations of the glass with PET-MAD, 6 runs (103 atoms): 1,236 to 3,499 s each on 4 vCPUs (AMD EPYC, Intel Xeon).", "r²SCAN relaxation of the glass in the DFT code, 6 runs (103 atoms): 141 to 902 s each on 16 vCPUs (AMD EPYC, Intel Xeon).", "levels of the glass in the DFT code, once with HSE06 and twice with dielectric-dependent PBE0, 6 runs (103 atoms): 292 to 436 s each on 16 vCPUs (AMD EPYC, Intel Xeon).", "melt and quench of the insulator on the channel with PET-MAD, 10 runs (282 atoms): 627 to 1,756 s each on 16 vCPUs (AMD EPYC, Intel Xeon).", "r²SCAN relaxation of the stack in the DFT code, 10 runs (378 atoms): 226 to 593 s each on 16 vCPUs (AMD EPYC, Intel Xeon)."]}